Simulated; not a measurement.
{"formula": "Nd10OSe14", "space_group": "I4_1/acd", "property": "relaxed structure and ground state", "method": {"name": "AM05", "program": "VASP 6.6.1", "in_general": "The crystal is relaxed with density functional theory in VASP, a plane-wave PAW code, using AM05, a GGA functional, with spin. DFT starts from a learned potential's guess (PET-MAD or PET-OMat) where that lies near the starting structure, and from the starting structure too where the guess goes far. A few collinear magnetic orders are tried wherever a moment survives, and the relaxation keeps the starting symmetry unless such an order lowers it. All this is at 0 K, for perfectly ordered crystals, without zero-point energy, spin–orbit coupling, a Hubbard U or long-range dispersion forces. VASP gives the energies, forces and stresses, and our own optimiser moves the atoms and the cell, with the stress corrected for the finite cutoff.", "caveats": ["Holding 4f in the core can leave false steps in formation energy against La and Lu, which keep it in the valence. We haven't measured them in AM05. A frozen 4f shell overstates the lanthanides' contraction. In our r²SCAN tests against measured cells, insulators' volumes were typically 2% too large with Pr or Nd and 1 to 2% too small with Dy to Tm, against 0.5% too large with Y, La or Lu.", "Our PAW files hold the 4f electrons of Nd in the core, as those of a trivalent ion, so its 4f moments and levels are left out unless a method treats that shell by name."]}, "notes": ["Nd is calculated as trivalent, with its 4f electrons held in the core, so their moment and levels are left out.", "Holding 4f in the core can leave false steps in formation energy against La and Lu, which keep it in the valence. We haven't measured them in AM05. A frozen 4f shell overstates the lanthanides' contraction. In our r²SCAN tests against measured cells, insulators' volumes were typically 2% too large with Pr or Nd and 1 to 2% too small with Dy to Tm, against 0.5% too large with Y, La or Lu."], "structure": {"origin_choice": 2, "cell": {"a": 15.536, "c": 20.525}, "sites": [["Nd", "16f", 0.1333, 0.3833, 0.125], ["Nd", "32g", 0.0043, 0.1212, 0.8095], ["Nd", "32g", 0.1308, 0.0266, 0.0475], ["O", "8a", 0, 0.25, 0.375], ["Se", "16e", 0.3561, 0, 0.25], ["Se", "32g", 0.0217, 0.1184, 0.5022], ["Se", "32g", 0.0388, 0.0701, 0.1716], ["Se", "32g", 0.1577, 0.0705, 0.9075]], "relaxed_in": "AM05", "starting_structure": "a measured one from the Crystallography Open Database", "before_relaxation": {"space_group": "I4_1/acd", "origin_choice": 2, "cell": {"a": 15.598, "c": 20.629}, "sites": [["Nd", "16f", 0.1338, 0.3838, 0.125], ["Nd", "32g", 0.0046, 0.1208, 0.8093], ["Nd", "32g", 0.1296, 0.0269, 0.0474], ["O", "8a", 0, 0.25, 0.375], ["Se", "16e", 0.354, 0, 0.25], ["Se", "32g", 0.0225, 0.1188, 0.5024], ["Se", "32g", 0.0388, 0.0706, 0.1716], ["Se", "32g", 0.157, 0.0711, 0.9073]]}}, "values": {"volume_Å3_per_atom": 24.77, "density_g_per_cm3": 6.87, "band_gap_eV": 1.33, "least_direct_gap_eV": 1.36, "magnetic_order_without_4f_moments": "none"}, "measured": ["The calculation began from the structure of COD 1508489 (Weber et al., Crystals, 2012, doi:10.3390/cryst2031136)."], "notes_on_the_results": {"notes": ["Relaxed Nd₁₀OSe₁₄: space group I4_1/acd, 100 atoms in the primitive cell, 24.77 Å³ per atom, 6.87 g/cm³", "Neighbours: Nd1 has 8 Se at 2.93 to 3.15 Å. Nd2 has 1 O at 2.41 Å and 7 Se at 2.88 to 3.40 Å [1 more Se at 3.98 Å]. Nd3 has 8 Se (7 at 2.92 to 3.03 and 1 at 3.48 Å) and 1 Nd at 3.77 Å. O has 4 Nd at 2.41 Å. Se1 has 6 Nd (2 at 2.94, 2 at 3.12 and 2 at 3.15 Å). Se2 has 5 Nd at 2.88 to 3.40 Å. Se3 has 5 Nd at 2.93 to 3.07 Å. Se4 has 6 Nd at 2.97 to 3.48 Å.", "Elemental O couldn't be calculated in AM05, so there is no formation energy.", "Magnetism: no moments survive from a start with parallel spins. Nd's 4f moment is left out, since its 4f electrons are held in the core.", "Band gap (AM05): 1.33 eV, indirect, from Γ to a point near k = (0, 0, 0.33). At their nearest, the two edges' k-points lie 0.10 Å⁻¹ apart. The least direct gap is 1.36 eV, at Γ. Here k is in the reciprocal axes of the conventional cell."]}, "run_times": {"this_calculation": ["The learned potential PET-OMat, first guess at the structure, which DFT may not use (100 atoms): 11 s on 4 vCPUs (AMD EPYC).", "VASP, AM05 single point, 2 runs (100 atoms): 32 min (2×2×2 k-mesh) and 42 min (4 k-points, spin-polarised, light settings) on 32 vCPUs (AMD EPYC).", "The learned potential PET-OMat, finite-difference Hessian to precondition DFT's relaxation (100 atoms): 17 s on 4 vCPUs (AMD EPYC).", "VASP, AM05 relaxation (100 atoms, 4 k-points, 3 steps): 54 min on 32 vCPUs (AMD EPYC).", "VASP, AM05 single point with band energies (100 atoms, 2×2×2 k-mesh, bands at 39 k-points): 2.2 h on 32 vCPUs (AMD EPYC).", "Together these used 139 vCPU-hours."]}}